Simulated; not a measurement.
{"material": "amorphous SiO₂/largely crystalline HfO₂ with an oxide layer of 50% Nb and 50% Ta", "family": "dipole layers between amorphous silica and largely crystalline hafnia", "design": {"dopant": "Nb", "codopant": "Ta", "share": 50}, "added_cations_1e14_per_cm2": {"Nb": 3.63, "Ta": 3.63}, "method": "Learned potentials made this structure. NEP89 quenched the two films, and PET-MAD relaxed them, and then, with every mass set to 25 u, melted the middle of the stack at 5000 K, held it at 3200 K for 4.5 ps, cooled it to 1400 K in 9 ps and then to 100 K, and relaxed it. r²SCAN at 500 eV (PAW, Γ point, dipole correction) then relaxed it for up to 12 steps, towards 0.12 eV/Å. Atoms tagged 0 stayed where the potentials put them, and those tagged 2 moved as one body. The undoped stacks' and crystalline oxides' values were calculated beforehand in the DFT code, with the same PAW files. A threshold shift is the vacuum step of a blank, which is the same stack with a layer of HfO₂, less this stack's.", "check_against_measurements": "This method missed its check: for six elements, differences between mean shifts were 0.32 V off, where 0.25 was allowed and predicting no change gives 0.44. That supports a large change's direction, and not its size. The other quantities are unchecked. No measured shift was compared for Nb.", "limits": "There is no silicon channel, gate metal or fixed charge, and the layer was put at the interface by hand. The potentials have no explicit long-range electrostatics. PET-MAD's energies favour large dipoles more than r²SCAN's do, so it probably exaggerates differences between layers. The slab's free faces can set its gap. The melt's height is fixed by an assumed volume for each oxide, which the added thickness mostly repeats.", "note": "This is one small glass. Its step scatters from glass to glass by 0.6 to 1.2 V, depending on the layer, so only the mean of many is a prediction. A state's shares are as the DFT code divides it among the atoms, and another division would give other shares.", "zero_of_the_shifts": "The blank only adds HfO₂ to HfO₂, which should shift nothing, yet its vacuum step lies 0.26 ± 0.05 V from that of the stack with no layer, for an unknown cause. So the zero of these shifts is unsure by about that much, and those from the blank were mostly more negative than the measured ones. This layer's mean shift is negative from the blank and positive from the stack with no layer, so the calculation doesn't show which way it moves a threshold.", "threshold_shift_of_all_cells_V": {"mean": -0.201, "standard_error": 0.067, "cells": 128, "mean_from_the_stack_with_no_layer": 0.063}, "r2SCAN": {"vacuum_step_hafnia_less_silica_eV": -1.785, "slab_gap_eV": 2.774, "highest_filled_state_shares": {"O": 0.94, "Si": 0.02, "Hf": 0.02, "Ta": 0.0, "Nb": 0.03}, "lowest_empty_state_shares": {"O": 0.31, "Si": 0.02, "Hf": 0.0, "Ta": 0.02, "Nb": 0.64}, "threshold_shift_V": -0.069, "largest_force_left_eV_per_angstrom": 0.097, "dopants": {"Nb": {"effective_coordination_number": 4.37, "oxygen_bond_angstrom": 1.899, "share_of_its_oxygens_on_Si": 0.5, "share_of_its_oxygens_on_Hf": 0.3}, "Ta": {"effective_coordination_number": 4.91, "oxygen_bond_angstrom": 1.936, "share_of_its_oxygens_on_Si": 0.29, "share_of_its_oxygens_on_Hf": 0.57}}, "Si_O_Si_bridges": 38, "oxygens_on_one_Si": 20, "O_O_bonds": 0}, "structure_from_the_learned_potentials": {"cell_angstrom": [10.5, 10.5, 30.0], "elements": "O O O O O O O O O O Si O O Si O Si O Si Si Si O O Si O Si Si O O O O O O O O O Si Si Si Si O O O O Si Si Si Si O O O O O O Si O Si Si Si O Si Si O O O Si O O O O O O O Hf O O Hf O O O Hf Hf O Hf O Hf Hf Hf Hf O Hf O O Hf O O O Hf Hf Hf O O O O O O O O O O O O Hf Hf O Hf Hf O O O Hf O O Hf O O O O O Hf O O O O O O Hf O O Hf O O O O Hf O O O O Ta Nb O O O O O Ta O O O Ta O O O Ta O O O Nb Nb O O Nb", "tags": "0000001010011001100101110011100000010111111100110101001010111010101111111112112222111122112121221122222111122212112212111111212121221221221122221111111111111111111111111111", "positions_angstrom": [[5.554, 1.892, 6.313], [6.562, 4.452, 5.805], [10.26, 9.547, 7.75], [0.335, 1.472, 8.869], [4.855, 10.169, 7.677], [3.696, 0.195, 5.337], [1.816, 1.721, 11.98], [0.95, 10.071, 5.423], [0.744, 9.944, 12.863], [6.982, 8.707, 7.778], [5.445, 3.518, 6.607], [3.572, 0.105, 14.829], [4.284, 0.851, 11.519], [2.313, 3.588, 6.241], [0.058, 5.784, 8.016], [3.438, 7.452, 9.688], [10.482, 6.904, 12.595], [0.138, 5.9, 6.401], [1.889, 1.726, 8.473], [4.516, 9.379, 14.26], [4.656, 7.613, 8.582], [1.902, 7.273, 9.133], [2.243, 5.147, 18.568], [7.89, 3.722, 9.841], [2.177, 0.62, 5.797], [10.296, 10.442, 9.079], [6.598, 4.199, 12.184], [3.565, 3.516, 11.245], [9.683, 1.288, 11.585], [8.821, 9.131, 5.72], [3.919, 3.954, 6.149], [5.776, 3.847, 8.197], [0.394, 7.495, 6.052], [2.238, 0.575, 7.405], [6.264, 9.827, 5.537], [4.607, 9.779, 11.219], [7.304, 8.705, 6.165], [3.185, 1.961, 11.154], [0.764, 6.128, 9.421], [5.332, 6.526, 18.575], [8.7, 0.211, 9.394], [6.343, 5.748, 10.138], [3.416, 8.81, 10.618], [2.874, 5.006, 11.271], [7.601, 5.665, 6.247], [6.919, 4.729, 9.001], [8.38, 0.383, 10.949], [4.96, 9.321, 12.708], [7.612, 5.646, 7.869], [2.774, 5.476, 12.786], [9.173, 5.46, 5.8], [8.398, 9.451, 11.726], [2.057, 3.175, 7.788], [10.387, 9.056, 6.208], [0.238, 9.499, 10.368], [5.102, 0.3, 6.193], [6.462, 5.814, 11.774], [5.566, 8.991, 8.543], [9.55, 4.333, 11.922], [0.504, 1.053, 12.558], [9.34, 2.292, 14.65], [7.103, 7.134, 5.71], [5.353, 6.402, 12.706], [1.957, 2.213, 5.374], [9.479, 5.92, 11.718], [1.336, 4.87, 5.891], [5.773, 9.554, 10.078], [7.977, 6.444, 12.042], [1.472, 4.983, 10.364], [9.922, 6.562, 10.267], [2.925, 1.565, 9.631], [7.199, 1.407, 11.258], [8.452, 8.316, 18.954], [10.025, 9.005, 16.861], [6.59, 8.613, 19.717], [1.324, 7.261, 23.131], [1.188, 4.618, 17.492], [8.185, 4.429, 20.408], [8.323, 5.896, 24.607], [10.074, 4.596, 24.236], [4.826, 2.012, 23.134], [4.826, 5.893, 24.603], [4.849, 2.578, 17.986], [4.847, 10.071, 20.622], [9.85, 0.52, 17.31], [10.274, 6.04, 20.546], [6.572, 9.845, 24.233], [6.576, 4.6, 24.234], [3.704, 2.451, 16.407], [6.598, 6.117, 20.394], [6.572, 8.372, 22.841], [1.342, 1.56, 20.981], [1.323, 2.01, 23.135], [2.592, 6.735, 18.476], [1.322, 8.701, 24.656], [8.322, 0.643, 24.61], [6.569, 5.884, 17.093], [1.366, 8.405, 18.353], [10.072, 9.847, 24.234], [3.075, 3.122, 22.849], [10.074, 3.122, 22.848], [8.321, 8.702, 24.653], [4.827, 3.453, 24.66], [3.709, 8.02, 14.591], [1.085, 7.267, 21.089], [4.877, 7.146, 21.061], [10.228, 7.17, 18.83], [4.82, 0.643, 24.606], [10.074, 8.372, 22.844], [3.074, 8.374, 22.844], [8.286, 1.793, 21.001], [8.323, 7.26, 23.129], [3.549, 4.169, 20.899], [0.253, 10.068, 19.048], [4.823, 7.261, 23.129], [3.075, 4.596, 24.236], [4.183, 2.25, 20.875], [1.324, 5.892, 24.604], [7.962, 10.226, 18.028], [6.786, 0.115, 20.547], [9.033, 4.094, 17.84], [3.423, 1.069, 18.47], [4.519, 8.211, 19.415], [9.491, 1.864, 18.852], [8.324, 3.453, 24.66], [6.439, 1.768, 19.332], [10.071, 5.844, 22.648], [4.987, 9.262, 17.671], [8.324, 2.01, 23.136], [8.459, 7.061, 21.002], [1.323, 3.45, 24.663], [3.066, 0.595, 22.649], [9.212, 8.557, 14.054], [3.074, 5.845, 22.65], [10.069, 0.594, 22.65], [3.088, 0.54, 20.416], [4.823, 8.701, 24.657], [6.571, 0.595, 22.65], [10.008, 0.726, 20.54], [8.637, 9.723, 20.583], [1.321, 0.642, 24.608], [6.575, 5.845, 22.646], [6.576, 3.123, 22.846], [3.072, 9.848, 24.234], [5.972, 9.501, 15.006], [1.567, 4.828, 20.078], [7.786, 6.412, 18.715], [7.542, 8.082, 16.779], [7.995, 3.124, 11.716], [6.387, 9.961, 16.79], [3.538, 4.144, 18.77], [0.149, 1.621, 13.991], [5.365, 4.568, 20.706], [6.486, 3.939, 17.973], [8.213, 2.569, 13.568], [2.819, 0.738, 16.5], [8.392, 5.89, 15.934], [5.499, 5.829, 15.482], [8.8, 1.387, 15.868], [7.951, 3.095, 19.18], [2.861, 5.417, 15.447], [5.915, 1.223, 16.836], [2.318, 9.441, 17.005], [9.177, 7.73, 15.678], [1.057, 1.284, 16.552], [0.23, 6.67, 15.957], [9.996, 3.708, 15.154], [10.09, 8.704, 12.122], [10.08, 4.902, 16.523], [3.764, 6.069, 10.429], [2.674, 9.131, 19.72], [3.938, 6.143, 14.309]]}, "structure_after_r2SCAN": {"cell_angstrom": [10.5, 10.5, 30.0], "elements": "O O O O O O O O O O Si O O Si O Si O Si Si Si O O Si O Si Si O O O O O O O O O Si Si Si Si O O O O Si Si Si Si O O O O O O Si O Si Si Si O Si Si O O O Si O O O O O O O Hf O O Hf O O O Hf Hf O Hf O Hf Hf Hf Hf O Hf O O Hf O O O Hf Hf Hf O O O O O O O O O O O O Hf Hf O Hf Hf O O O Hf O O Hf O O O O O Hf O O O O O O Hf O O Hf O O O O Hf O O O O Ta Nb O O O O O Ta O O O Ta O O O Ta O O O Nb Nb O O Nb", "tags": "0000001010011001100101110011100000010111111100110101001010111010101111111112112222111122112121221122222111122212112212111111212121221221221122221111111111111111111111111111", "positions_angstrom": [[5.554, 1.892, 6.313], [6.562, 4.452, 5.805], [10.26, 9.547, 7.75], [0.335, 1.472, 8.869], [4.855, 10.169, 7.677], [3.696, 0.195, 5.337], [1.9, 1.872, 11.994], [0.95, 10.071, 5.423], [0.872, 10.084, 12.848], [6.982, 8.707, 7.778], [5.445, 3.518, 6.607], [3.728, 0.293, 14.838], [4.347, 0.93, 11.469], [2.313, 3.588, 6.241], [0.058, 5.784, 8.016], [3.441, 7.51, 9.694], [10.535, 6.996, 12.551], [0.138, 5.9, 6.401], [1.889, 1.726, 8.473], [4.647, 9.536, 14.281], [4.656, 7.613, 8.582], [1.919, 7.308, 9.114], [2.454, 5.42, 18.573], [7.902, 3.745, 9.854], [2.177, 0.62, 5.797], [10.296, 10.442, 9.079], [6.652, 4.289, 12.216], [3.636, 3.609, 11.209], [9.771, 1.388, 11.596], [8.821, 9.131, 5.72], [3.919, 3.954, 6.149], [5.776, 3.847, 8.197], [0.394, 7.495, 6.052], [2.238, 0.575, 7.405], [6.264, 9.827, 5.537], [4.639, 9.845, 11.206], [7.304, 8.705, 6.165], [3.252, 2.052, 11.126], [0.79, 6.156, 9.41], [5.569, 6.865, 18.598], [8.72, 0.238, 9.447], [6.343, 5.76, 10.134], [3.431, 8.882, 10.616], [2.918, 5.085, 11.317], [7.601, 5.665, 6.247], [6.919, 4.729, 9.001], [8.456, 0.473, 11.003], [5.002, 9.43, 12.709], [7.612, 5.646, 7.869], [2.865, 5.544, 12.846], [9.173, 5.46, 5.8], [8.5, 9.559, 11.807], [2.057, 3.175, 7.788], [10.387, 9.056, 6.208], [0.278, 9.518, 10.364], [5.102, 0.3, 6.193], [6.508, 5.89, 11.758], [5.566, 8.991, 8.543], [9.593, 4.429, 11.908], [0.599, 1.185, 12.565], [9.474, 2.486, 14.669], [7.103, 7.134, 5.71], [5.432, 6.515, 12.708], [1.957, 2.213, 5.374], [9.515, 6.016, 11.682], [1.336, 4.87, 5.891], [5.798, 9.567, 10.073], [8.014, 6.536, 11.997], [1.508, 5.058, 10.409], [9.942, 6.607, 10.223], [2.926, 1.603, 9.633], [7.273, 1.475, 11.352], [8.671, 8.619, 18.987], [10.265, 9.279, 16.908], [6.834, 8.943, 19.765], [1.573, 7.588, 23.15], [1.376, 4.852, 17.536], [8.396, 4.736, 20.433], [8.573, 6.222, 24.626], [10.324, 4.923, 24.254], [5.076, 2.339, 23.153], [5.076, 6.22, 24.622], [5.079, 2.877, 17.945], [5.097, 10.412, 20.661], [10.083, 0.794, 17.343], [10.507, 6.358, 20.566], [6.822, 10.172, 24.252], [6.826, 4.926, 24.253], [3.929, 2.709, 16.382], [6.831, 6.422, 20.415], [6.822, 8.699, 22.86], [1.596, 1.884, 20.998], [1.572, 2.337, 23.154], [2.791, 7.005, 18.475], [1.572, 9.028, 24.675], [8.571, 0.97, 24.629], [6.781, 6.195, 17.099], [1.609, 8.706, 18.432], [10.321, 10.174, 24.253], [3.324, 3.449, 22.868], [10.324, 3.449, 22.866], [8.57, 9.029, 24.672], [5.077, 3.779, 24.679], [3.869, 8.171, 14.664], [1.324, 7.584, 21.1], [5.131, 7.492, 21.085], [10.448, 7.493, 18.872], [5.07, 0.97, 24.624], [10.324, 8.699, 22.863], [3.323, 8.7, 22.862], [8.523, 2.128, 21.017], [8.573, 7.587, 23.147], [3.762, 4.47, 20.91], [0.512, 10.392, 19.086], [5.072, 7.588, 23.148], [3.324, 4.923, 24.255], [4.431, 2.566, 20.899], [1.574, 6.218, 24.623], [8.19, 10.504, 18.039], [7.029, 0.437, 20.559], [9.245, 4.385, 17.866], [3.687, 1.369, 18.472], [4.79, 8.551, 19.438], [9.71, 2.154, 18.863], [8.574, 3.78, 24.679], [6.664, 2.074, 19.334], [10.321, 6.17, 22.667], [5.282, 9.632, 17.709], [8.574, 2.337, 23.154], [8.698, 7.378, 21.025], [1.573, 3.777, 24.682], [3.316, 0.921, 22.668], [9.415, 8.73, 14.095], [3.323, 6.172, 22.668], [10.319, 0.921, 22.669], [3.346, 0.868, 20.43], [5.073, 9.028, 24.676], [6.82, 0.922, 22.668], [10.256, 1.056, 20.555], [8.888, 10.059, 20.601], [1.57, 0.969, 24.627], [6.825, 6.171, 22.665], [6.826, 3.45, 22.865], [3.322, 10.175, 24.253], [6.112, 9.716, 15.004], [1.79, 5.136, 20.098], [8.012, 6.715, 18.741], [7.753, 8.366, 16.79], [8.048, 3.222, 11.744], [6.644, 10.29, 16.74], [3.756, 4.426, 18.775], [0.248, 1.77, 13.993], [5.564, 4.902, 20.736], [6.701, 4.259, 18.012], [8.314, 2.728, 13.618], [3.04, 0.999, 16.508], [8.61, 6.149, 15.978], [5.647, 6.026, 15.541], [8.971, 1.586, 15.909], [8.166, 3.4, 19.206], [3.019, 5.556, 15.501], [6.177, 1.55, 16.791], [2.575, 9.718, 17.08], [9.414, 7.986, 15.747], [1.28, 1.543, 16.552], [0.45, 6.892, 15.99], [10.148, 3.896, 15.173], [10.2, 8.824, 12.142], [10.296, 5.127, 16.521], [3.782, 6.171, 10.489], [2.936, 9.445, 19.763], [4.067, 6.284, 14.346]]}, "run_times": ["melt and quench of 2 cells with the learned potential PET-MAD, 64 runs (172 atoms): 2,566 to 5,999 s each on 4 vCPUs (AMD EPYC, Intel Xeon).", "r²SCAN relaxation, 128 runs (172 atoms): 135 to 1,030 s each on 16 vCPUs (AMD EPYC, Intel Xeon).", "HSE06 single point, 4 runs (172 atoms): 442 to 1,088 s each on 16 vCPUs (AMD EPYC, Intel Xeon)."]}